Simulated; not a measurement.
{"formula": "Li2Ag2TiS4", "space_group": "I-42m", "property": "phonon spectrum", "method": {"name": "harmonic phonons by finite displacements in r²SCAN", "program": "The DFT code for the forces and phonopy 4.13 for the dynamical matrices, with our own scripts for the force constants, their interpolation and the sums", "known_error": "In our tests of r²SCAN on insulators without moments, the highest optical frequency at Γ, without any longitudinal shift, was typically 1.3% from the measured one (91 crystals) and the entropy at 298 K 1.2% (62), with nine in ten within about 6 and 4%, but one soft polar mode was 30% too low. Those tests had phonopy's usual interpolation, and not this one, which hasn't been tested against measurement. It's least sure for the softest sound waves, which it can make too stiff or too soft, and so for the displacements, above all in layers, chains or molecules."}, "notes": ["The force constants are from frozen waves at 4 distinct wavevectors, on a superlattice that is at least 11 Å across.", "The LO–TO splitting is from Born charges and ε∞ found by perturbation theory with r²SCAN.", "The optical frequencies at Γ are without the shift of the longitudinal modes.", "The sums over the modes are given whether or not the crystal survives to each temperature, and leave out anharmonicity and thermal expansion.", "An instability between the calculated wavevectors could be missed, as could a weak one to a uniform strain.", "The Debye temperature is that of a Debye spectrum with the same mean frequency, and can lie far from the usual one, which rests on the sound waves.", "Wavevectors q are in the reciprocal axes of the conventional cell.", "The remaining notes are on the crystal's structure and ground state.", "r²SCAN puts Cu's and Ag's filled d levels too high, so such a compound's gap is typically 0.6 to 1.1 eV too narrow, and can close."], "values": {"has_imaginary_modes": false, "highest_frequency_cm-1": 445, "optical_frequencies_at_gamma_cm-1": [45, 54, 54, 110, 137, 137, 172, 172, 212, 221, 226, 246, 246, 257, 269, 269, 276, 276, 300, 304, 372, 410, 410, 416], "highest_longitudinal_frequency_at_gamma_cm-1": 445, "frequencies_at_zone_boundary_cm-1": {"q = (1/2, 1/2, 0)": [24, 33, 43, 51, 94, 108, 109, 112, 129, 175, 190, 197, 213, 226, 243, 248, 251, 270, 273, 279, 282, 300, 309, 374, 426, 427, 429], "q = (1/2, 0, 1/2)": [36, 37, 42, 50, 59, 103, 121, 138, 143, 176, 179, 201, 204, 212, 245, 249, 253, 272, 272, 279, 279, 306, 309, 386, 418, 419, 433], "q = (0, 0, 1)": [37, 37, 40, 50, 58, 58, 135, 136, 136, 173, 173, 204, 216, 217, 238, 238, 262, 268, 268, 278, 278, 295, 345, 393, 417, 417, 435]}, "dispersion_cm-1": {"(ζ, 0, 0)": {"ζ = 0": [0, 0, 0, 45, 54, 55, 110, 137, 137, 172, 175, 212, 221, 226, 246, 247, 257, 269, 273, 276, 294, 300, 304, 372, 410, 416, 445], "ζ = 1/2*": [32, 37, 45, 48, 60, 103, 122, 137, 144, 175, 178, 202, 204, 211, 247, 248, 253, 271, 271, 277, 280, 302, 315, 384, 415, 423, 433], "ζ = 1": [37, 37, 40, 50, 58, 58, 135, 136, 136, 173, 173, 204, 216, 217, 238, 238, 262, 268, 268, 278, 278, 295, 345, 393, 417, 417, 435]}, "(ζ, ζ, 0)": {"ζ = 0": [0, 0, 0, 45, 54, 55, 110, 137, 137, 172, 175, 212, 221, 226, 246, 247, 257, 269, 273, 276, 294, 300, 304, 372, 410, 416, 445], "ζ = 1/4*": [35, 35, 40, 49, 66, 84, 119, 129, 141, 173, 179, 203, 211, 218, 247, 249, 254, 271, 271, 280, 284, 303, 306, 378, 417, 419, 437], "ζ = 1/2": [24, 33, 43, 51, 94, 108, 109, 112, 129, 175, 190, 197, 213, 226, 243, 248, 251, 270, 273, 279, 282, 300, 309, 374, 426, 427, 429]}, "(0, 0, ζ)": {"ζ = 0": [0, 0, 0, 45, 54, 54, 110, 137, 137, 172, 172, 212, 222, 226, 246, 246, 257, 269, 269, 276, 276, 300, 367, 372, 410, 410, 433], "ζ = 1/2*": [28, 28, 39, 43, 55, 55, 122, 137, 137, 172, 172, 206, 221, 221, 242, 242, 260, 268, 268, 278, 278, 297, 352, 387, 413, 413, 434], "ζ = 1": [37, 37, 40, 50, 58, 58, 135, 136, 136, 173, 173, 204, 216, 217, 238, 238, 262, 268, 268, 278, 278, 295, 345, 393, 417, 417, 435]}}, "density_of_states": {"bin_width_cm-1": 25, "percent_of_modes": [0, 13, 5, 3, 4, 8, 2, 6, 10, 7, 11, 9, 5, 1, 0, 3, 7, 4]}, "mean_frequency_cm-1": 215, "mean_frequency_by_element_cm-1": {"Li": 269, "Ag": 79, "Ti": 289, "S": 237}, "debye_temperature_of_the_mean_frequency_K": 413, "widest_gap_cm-1": 25, "branch_groups": [{"branches": 9, "range_cm-1": [0, 147], "kinetic_energy_percent": {"Ag": 60, "S": 26}}, {"branches": 2, "range_cm-1": [172, 190], "kinetic_energy_percent": {"S": 58, "Ti": 22, "Ag": 11}}, {"branches": 3, "range_cm-1": [197, 227], "kinetic_energy_percent": {"S": 82, "Li": 10}}, {"branches": 10, "range_cm-1": [238, 393], "kinetic_energy_percent": {"Li": 49, "S": 47}}, {"branches": 3, "range_cm-1": [410, 445], "kinetic_energy_percent": {"Ti": 50, "S": 45}}], "zero_point_energy_meV_per_atom": 40.0, "vibrational_free_energy_meV_per_atom": {"50 K": 39, "100 K": 35, "200 K": 17, "298 K": -10, "600 K": -136, "1000 K": -361}, "vibrational_entropy_J_per_K_mol_atoms": {"50 K": 4.7, "100 K": 11.1, "200 K": 22.6, "298 K": 31.1, "600 K": 47.5, "1000 K": 60.0}, "isochoric_heat_capacity_J_per_K_mol_atoms": {"50 K": 6.3, "100 K": 12.8, "200 K": 19.9, "298 K": 22.4, "600 K": 24.2, "1000 K": 24.7}, "isochoric_specific_heat_at_298_K_J_per_g_K": 0.496, "mean_on_site_force_constant_N_per_m": {"Li": 31, "Ag": 61, "Ti": 293, "S": 127}, "rms_displacement_along_one_axis_at_298_K_Å": {"Li": 0.165, "Ag": 0.171, "Ti": 0.096, "S": 0.127}, "rms_displacement_along_one_axis_at_0_K_Å": {"Li": 0.101, "Ag": 0.054, "Ti": 0.043, "S": 0.056}, "rms_displacement_by_axis_at_298_K_Å": {"Li": {"c": 0.15, "perpendicular to c": 0.173}, "Ag": {"c": 0.201, "perpendicular to c": 0.153}, "Ti": {"c": 0.11, "perpendicular to c": 0.088}, "S": {"c": 0.137, "perpendicular to c": 0.122}}}, "structure": {"cell": {"a": 5.935, "c": 10.766}, "sites": [["Li", "4e", 0, 0, 0.2894], ["Ag", "4c", 0, 0.5, 0], ["Ti", "2a", 0, 0, 0], ["S", "8i", 0.2157, 0.2157, 0.1304]], "relaxed_in": "r²SCAN", "starting_structure": "a calculated one, made by putting other elements into a structure from the Materials Project or the Crystallography Open Database and relaxing it with the learned potential PET-OMat"}, "ground_state": {"method": "r²SCAN", "program": "dft", "energy_above_hull_meV_per_atom": 8, "magnetic_order": "none"}, "notes_on_the_results": {"notes": ["For the interpolation, each force constant, apart from the dipoles' part, which is summed by Ewald's method, is shared among its pair's periodic images, with weights that fall as the seventh power of their distance, and the shares are then adjusted to meet Born and Huang's conditions of rotational invariance and zero stress. That leaves the modes at the superlattice's own wavevectors as they were calculated.", "The zone's boundary is listed only where a wave doubles the cell. The softest mode there has 88% of its kinetic energy on Ag and 12% on S, and moves the atoms mostly perpendicular to c. Ag moves furthest.", "The dispersion's lines are in the reciprocal axes of the conventional cell, and run from Γ up to the wave that doubles the primitive cell. A point with * is interpolated, which is least sure for the lowest branches, and can make a real mode imaginary, or an imaginary one real. At ζ = 0 the longitudinal modes have their shift for that direction."]}, "run_times": {"this_property": ["r²SCAN single point, 11 runs (9 atoms, 128 k-points): 21 to 39 s each on 4 vCPUs (Intel Xeon), summing to 5.2 min.", "r²SCAN single point, 28 runs (18 atoms, 64 k-points): 13 to 37 s each on 16 vCPUs (Intel Xeon), summing to 9.8 min.", "r²SCAN DFPT permittivity and Born charges with their ground state (9 atoms, 75 k-points, further k-points of its own for the field's response): 35 s on 4 vCPUs (Intel Xeon).", "phonopy, phonon spectrum and thermal properties from given force constants (9 atoms): 2 s on 4 vCPUs (Intel Xeon).", "phonopy, phonon spectrum and thermal properties from given force constants (9 atoms): 9 s on 1 vCPU (Intel Xeon).", "phonopy, phonon density of states from given force constants (9 atoms): 3 s on 1 vCPU (Intel Xeon).", "phonopy, phonon dispersion from given force constants (9 atoms): 1 s on 1 vCPU (Intel Xeon).", "Together these used 3.0 vCPU-hours."]}}